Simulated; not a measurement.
{"formula": "CuAu3Ga2", "space_group": "Pmmn", "property": "orbital make-up of the electronic states", "method": {"name": "r²SCAN, with Löwdin's projections of the states", "program": "our DFT code", "known_error": "In our tests on 61 crystals, our DFT code and VASP agreed within 0.05 eV on a centre and 1 point on a share nine times in ten, but another choice of orbitals often changes a share by 10 to 60% of itself, and typically moves a centre by 0.1 eV, or by 0.3 for an early metal's d and 0.7 for a metal's p."}, "notes": ["Our DFT code projects the states on free atoms' orbitals, made orthogonal by Löwdin's method, and our own script averages over energy, so counts and shares are approximate.", "A shell's centre is the mean energy of the middle 80% of its filled states, over all its element's atoms, and its marks are the means around their 10% and 90% points. Its count includes its share of the bonds, so a formally empty shell has one too.", "Energies are from the Fermi level, and states are counted down to −12 eV, or −17 for Ga 4s and Ga 4p. A shell may have gaps between its marks, so its centre is a mean and needn't be a level. Weight in a distant band can pull a mark far out, and the centre too.", "Densities of states are of both spins, and are converged to about 5%, except beside narrow peaks and in dips. Those at the Fermi level are averaged over about 0.1 eV, so beside a steep edge they take in its tail.", "The rest of the states lies in shells that aren't named, such as most elements' outer s, or in no orbital, as between the atoms. Most metals' empty p shells aren't projected on, so their neighbours' counts and shares take in part of that weight.", "These states are calculated without spin–orbit coupling, which would split Au 5d."], "structure": {"origin_choice": 2, "cell": {"a": 3.466, "b": 10.638, "c": 5.321}, "sites": [["Cu", "2a", 0.25, 0.25, 0.1321], ["Au", "2a", 0.25, 0.25, 0.6341], ["Au", "4e", 0.25, 0.5807, 0.6677], ["Ga", "4e", 0.25, 0.5955, 0.1475]], "relaxed_in": "r²SCAN", "starting_structure": "a calculated one from the Alexandria database"}, "values": {"filled_shells": {"Cu 3d": {"electrons_per_atom": 9.8, "centre_eV": -2.53, "lower_mark_eV": -4.2, "upper_mark_eV": -1.8}, "Au 5d": {"electrons_per_atom": 9.6, "centre_eV": -5.04, "lower_mark_eV": -6.5, "upper_mark_eV": -3.2}, "Ga 4s": {"electrons_per_atom": 1.3, "centre_eV": -6.48, "lower_mark_eV": -9.9, "upper_mark_eV": -1.0}, "Ga 4p": {"electrons_per_atom": 2.3, "centre_eV": -4.3, "lower_mark_eV": -8.3, "upper_mark_eV": -0.7}}, "states_at_the_fermi_level_per_eV_per_atom": 0.32, "mean_states_per_eV_per_atom_in_ranges_from_the_fermi_level": {"−1.5 to 0 eV": 0.35, "−0.3 to 0 eV": 0.32, "0 to 0.3 eV": 0.27, "0 to 1.5 eV": 0.24}, "shares_at_the_fermi_level_percent": {"Ga 4p": 38, "Au 5d": 13, "Ga 4s": 12, "Cu 3d": 9, "the rest": 29}, "states_at_the_fermi_level_per_eV_per_atom_of_its_element": {"Cu 3d": 0.16, "Au 5d": 0.08, "Ga 4s": 0.12, "Ga 4p": 0.36}}, "ground_state": {"method": "r²SCAN", "program": "our DFT code", "energy_above_hull_meV_per_atom": 48, "magnetic_order": "none"}, "notes_on_the_results": {"notes": ["Within 1.5 eV of the Fermi level the density of states, per eV and atom and averaged over about 0.1 eV, is highest (0.43) at the lower end of that range. Within 1.5 eV of the Fermi level it is lowest (0.17) at +0.85 eV."]}, "run_times": {"this_property": ["Our DFT code, r²SCAN single point with density of states (12 atoms, 280 k-points, 1,729-point k-mesh for the density of states): 36 s on 16 vCPUs (AMD EPYC)."]}}